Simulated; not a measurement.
{"formula": "Rb2AgAlSb2", "space_group": "Ibam", "property": "electric field gradients and quadrupole couplings", "method": {"name": "r²SCAN+rVV10", "program": "dft", "known_error": "In our tests on 74 crystals, 83 quadrupole couplings of various elements lay typically 10% from the measured ones, and within 25% four times in five, though small ones can be far off."}, "notes": ["The gradients are for atoms at rest. Vzz is the tensor's principal value of largest size. A coupling is the size of eQVzz/h, for the isotope's tabulated quadrupole moment Q (Stone, IAEA, INDC(NDS)-0833, 2021).", "Spin–orbit coupling is left out, which can move the gradients at and beside Sb. In our tests it moved some heavy elements' by next to nothing, and Bi's in Bi₂Se₃ by over half."], "caution": "Some of these results are doubtful; see the notes after them.", "values": {"sites": {"Rb": {"Vzz_1e21_V_per_m2": -0.94, "asymmetry": 0.31, "isotope": "87Rb", "quadrupole_coupling_size_MHz": 3.04, "highest_NQR_line_MHz": 1.54}, "Ag": {"Vzz_1e21_V_per_m2": 2.64, "asymmetry": 0.06}, "Al": {"Vzz_1e21_V_per_m2": -0.67, "asymmetry": 0.45, "isotope": "27Al", "quadrupole_coupling_size_MHz": 2.37, "highest_NQR_line_MHz": 0.685}, "Sb": {"Vzz_1e21_V_per_m2": -3.69, "asymmetry": 0.96, "Vzz_axis": "at 84° to its shortest bond (to Al)", "isotope": "121Sb", "quadrupole_coupling_size_MHz": 48.5, "highest_NQR_line_MHz": 12.9}}}, "structure": {"cell": {"a": 6.734, "b": 16.669, "c": 6.697}, "sites": [["Rb", "8j", 0.2245, 0.172, 0], ["Ag", "4a", 0, 0, 0.25], ["Al", "4b", 0.5, 0, 0.25], ["Sb", "8j", 0.2225, 0.4061, 0]], "relaxed_in": "r²SCAN+rVV10", "starting_structure": "a calculated one from the Alexandria database"}, "ground_state": {"method": "r²SCAN+rVV10", "program": "dft", "energy_above_hull_meV_per_atom": 5, "magnetic_order": "none"}, "notes_on_the_results": {"notes": ["By Löwdin's projections, Sb's p orbital along the axis of Vzz holds 1.53 electrons, and the two across it 1.33 each on average. These counts move charge from anions to cations, so they compare only between sites with like neighbours, and to about 0.03 electron. In our tests such counts followed large changes of a gradient, but not always those of about 10%.", "Where the asymmetry is near 1, Vzz's sign and axis say little.", "The remaining notes are on the crystal's structure and ground state.", "In r²SCAN+rVV10, a gap as narrow as this crystal's is often half the real one, or less."]}, "run_times": {"this_property": ["r²SCAN+rVV10 single point with electric field gradients (12 atoms, 120 k-points): 41 s on 4 vCPUs (Intel Xeon).", "r²SCAN+rVV10 single point (12 atoms, 120 k-points): 55 s on 4 vCPUs (Intel Xeon).", "Together these used 6.4 vCPU-minutes."]}}